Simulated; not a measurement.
{"formula": "La4AgAu3", "space_group": "Pm", "property": "Mössbauer parameters", "of": {"nucleus": "197Au"}, "method": {"name": "r²SCAN", "program": "dft", "known_error": "Those of linear gold(I) were 11 to 38% too small, and those of square-planar gold(III) up to 1.9 mm/s off, most of all where the measured one is near zero."}, "notes": ["Spin–orbit coupling is left out, which can move the gradients at and beside Au. In our tests it moved some heavy elements' by next to nothing, and Bi's in Bi₂Se₃ by over half.", "Where the asymmetry is near 1, the signs and Vzz's axis say little.", "The line was fitted to shifts from −1.47 to +2.45 mm/s, so one outside that range may be further off."], "structure": {"cell": {"a": 5.957, "b": 4.894, "c": 7.64, "beta": 90.06}, "sites": [["La", "1a", 0, 0, 0], ["La", "1a", 0.2035, 0, 0.5069], ["La", "1b", 0.4859, 0.5, 0.1273], ["La", "1b", 0.7063, 0.5, 0.6375], ["Ag", "1a", 0.7053, 0, 0.3526], ["Au", "1a", 0.506, 0, 0.8591], ["Au", "1b", 0.2006, 0.5, 0.7745], ["Au", "1b", 0.9849, 0.5, 0.279]], "relaxed_in": "r²SCAN", "starting_structure": "a calculated one from the Open Quantum Materials Database"}, "values": {"sites": {"Au1": {"isomer_shift_mm_per_s": null, "quadrupole_splitting_mm_per_s": 1.31, "Vzz_1e21_V_per_m2": 11.5, "asymmetry": 0.64, "Vzz_axis": "at 90° to its shortest bond (to Au)"}, "Au2": {"isomer_shift_mm_per_s": null, "quadrupole_splitting_mm_per_s": 1.61, "Vzz_1e21_V_per_m2": 13.8, "asymmetry": 0.79, "Vzz_axis": "at 89° to its shortest bond (to Au)"}, "Au3": {"isomer_shift_mm_per_s": null, "quadrupole_splitting_mm_per_s": -2.11, "Vzz_1e21_V_per_m2": -17.4, "asymmetry": 0.96, "Vzz_axis": "along b"}}}, "ground_state": {"method": "r²SCAN", "program": "dft", "energy_above_hull_meV_per_atom": 1, "magnetic_order": "none"}, "notes_on_the_results": {"notes": ["The parameters are for atoms at rest. Velocities are for the γ ray of 77.3 keV. The splitting has the sign of eQVzz, for the ground level's tabulated quadrupole moment Q of +547 mb (Stone, IAEA, INDC(NDS)-0833, 2021). A site's number counts its element's sites in the structure's order.", "At Au1 the isomer shift comes out as +6.96 mm/s.", "At Au2 the isomer shift comes out as +7.08 mm/s.", "At Au3 the isomer shift comes out as +6.77 mm/s.", "By Löwdin's projections in the DFT code, Au1's d orbitals hold 9.56 electrons, and dxy + dx²−y² − (dxz + dyz)/2 − dz² is −0.01, with z along the axis of Vzz; Au2's d orbitals hold 9.56 electrons, and dxy + dx²−y² − (dxz + dyz)/2 − dz² is −0.02, with z along the axis of Vzz; Au3's d orbitals hold 9.58 electrons, and dxy + dx²−y² − (dxz + dyz)/2 − dz² is 0.00, with z along the axis of Vzz. These counts move charge from anions to cations, so they compare only between sites with like neighbours, and to about 0.03 electron. A positive imbalance makes Vzz more positive, but uneven p orbitals, which aren't counted, often outweigh it.", "The isomer shift is against a source in Pt, from the density at the nucleus by a straight line that is fitted to the measured shifts of 12 sites. It misses those by nearly a fifth of their range, so the shift isn't given as a value."]}, "run_times": {"this_property": ["r²SCAN single point with electric field gradients (8 atoms, 1,764 k-points): 3.4 min on 16 vCPUs (Intel Xeon).", "r²SCAN single point with electric field gradients on a coarser k-mesh as a check (8 atoms, 840 k-points): 3.9 min on 4 vCPUs (Intel Xeon).", "r²SCAN single point (8 atoms, 400 k-points): 28 s on 16 vCPUs (AMD EPYC).", "Together these used 77 vCPU-minutes."]}}